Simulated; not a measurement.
{"formula": "PdAsTe", "space_group": "P2_13", "property": "band gap", "method": {"name": "HSE06, without phonons or spin–orbit coupling", "program": "dft", "known_error": "In our tests HSE06 closed several narrow gaps, of up to 0.3 eV, and an optical one of 0.75 eV. A zero can also be false where the real crystal has a lower symmetry."}, "notes": ["The calculation keeps the crystal's symmetry, so it could miss a gap that needs orbitals or charges to order, or atoms to pair."], "values": {"band_gap_eV": 0.0, "band_gap_with_spin_orbit_eV": null}, "structure": {"cell": {"a": 6.369}, "sites": [["Pd", "4a", 0.2644, 0.2644, 0.2644], ["As", "4a", 0.8695, 0.8695, 0.8695], ["Te", "4a", 0.6285, 0.6285, 0.6285]], "relaxed_in": "r²SCAN", "starting_structure": "a calculated one, made by putting other elements into a structure from the Materials Project or the Crystallography Open Database and relaxing it with the learned potential PET-OMat"}, "ground_state": {"method": "r²SCAN", "program": "dft", "energy_above_hull_meV_per_atom": 33, "band_gap_eV": 0.0, "band_gap_with_spin_orbit_eV": 0.0, "magnetic_order": "none"}, "notes_on_the_results": {"notes": ["HSE06 with spin–orbit coupling wasn't run, since so plain a metal would have no gap with it either."]}, "run_times": {"this_property": ["HSE06 single point with band energies (12 atoms, 54 k-points, bands at 4 k-points): 56 s on 16 vCPUs (AMD EPYC).", "HSE06 single point (12 atoms, 54 k-points): 70 s on 16 vCPUs (AMD EPYC).", "Together these used 34 vCPU-minutes."]}}